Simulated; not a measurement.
{"formula": "LiBiS2", "space_group": "R-3m", "property": "refractive index and optical absorption", "method": {"name": "r²SCAN with spin–orbit coupling, by independent particles, with the shift that would give HSE06's gap without the coupling, and without excitons, local fields or phonons", "program": "our DFT code", "known_error": "In our tests it missed 15 measured gaps of compounds of Tl, Pb or Bi by 0.4 eV on average, mostly too low, and eight refractive indices were 4% too high."}, "notes": ["Each transition is smeared by 0.1 eV, which limits how well an onset is placed.", "The remaining notes are on the crystal's structure and ground state.", "Without spin–orbit coupling, the gap in r²SCAN of a compound of Pb, Bi or Po can be far wider than the real one, as it is in PbTe and Bi₂Te₃.", "With spin–orbit coupling a gap in r²SCAN is usually too narrow, so it needn't be nearer the real one than the gap without."], "caution": "Some of these results are doubtful; see the notes after them.", "structure": {"cell": {"a": 3.964, "c": 18.991}, "sites": [["Li", "3a", 0, 0, 0], ["Bi", "3b", 0, 0, 0.5], ["S", "6c", 0, 0, 0.2539]], "relaxed_in": "r²SCAN", "starting_structure": "a calculated one from the Materials Project"}, "values": {"refractive_index_at_long_wavelengths": 3.24, "electronic_permittivity": 10.5, "refractive_index_at_589_nm": 3.98, "refractive_index_at_589_nm_by_polarisation": {"across c": 4.12, "along c": 3.66}, "birefringence_at_long_wavelengths": 0.168, "birefringence_at_589_nm": 0.46, "abbe_number": null, "onset_of_direct_absorption_at_1_per_μm_eV": 1.4, "onset_above_band_gap_eV": 0.1, "onset_of_direct_absorption_at_10_per_μm_eV": 2.15, "direct_absorption_at_589_nm_per_μm": 8.1, "efficiency_of_an_ideal_solar_cell_0.5_μm_thick_by_direct_absorption_percent": 29.7}, "ground_state": {"method": "r²SCAN", "program": "our DFT code", "energy_above_hull_meV_per_atom": 0, "magnetic_order": "none"}, "notes_on_the_results": {"notes": ["Every transition is moved up by 0.26 eV, which without the coupling would make the least direct gap 2.02 eV, as in HSE06. The coupling narrows r²SCAN's least direct gap by 0.72 eV, to 1.04 eV, which the shift makes 1.30 eV. It narrows r²SCAN's band gap by 0.72 eV, and the same change turns the 2.02 eV in HSE06 into 1.30 eV.", "All polarisations reach 1 per μm together, at 1.40 eV.", "Up to 8 eV, the mean ε₂, smoothed by 0.1 eV, has peaks of 19 at 3.4 eV, 15 at 4.8 eV and 6.0 at 7.0 eV.", "Light of 589 nm lies above the direct gap, so the index there is the real part of a complex one, which we haven't tested and which can change fast with the wavelength. The mean index rises by 0.2328 from 656 to 486 nm, for an Abbe number of 12.8, which doesn't count, since the crystal absorbs at or near those wavelengths.", "Sunlight (AM1.5G) offers 35.9 mA/cm² above the band gap of 1.30 eV, of which a film 500 nm thick on a mirror, with no reflection at its front, absorbs 32.3. With only the radiative loss of a perfect absorber with that gap, a film's efficiency would be 29.7%.", "Without the coupling, by the same functional and shift, absorption would reach 1 per μm at 2.46 eV, which is 0.44 eV above its band gap of 2.02 eV; the spread between polarisations would be 0.51 eV; at 589 nm the absorption would be 0.33 per μm and the index 3.46; a film's efficiency would be 13.9%.", "The remaining notes are on the crystal's structure and ground state.", "Only estimates put some other structures of this formula higher, so one may still be lower. They rest on stored DFT results in our DFT code's r²SCAN+rVV10 and VASP's r²SCAN+rVV10, shifted by a fit to the scale of our DFT code's r²SCAN. Only the shift depends on structures that a learned potential relaxed."]}, "run_times": {"this_property": ["Our DFT code, HSE06 single point with band energies (4 atoms, 108 k-points, bands at 3 k-points): 6 s on 16 vCPUs (AMD EPYC).", "Our DFT code, r²SCAN+SOC single point with band energies (4 atoms, 108 k-points, with a search for the band edges over many further k-points): 3 s on 16 vCPUs (AMD EPYC).", "Our DFT code, r²SCAN+SOC single point with independent-particle optics (4 atoms, 196 k-points, 42,336-point k-mesh for the optics, 66 bands): 5.7 min on 16 vCPUs (Intel Xeon).", "Our DFT code, r²SCAN single point with independent-particle optics (4 atoms, 196 k-points, 42,336-point k-mesh for the optics, 33 bands): 50 s on 16 vCPUs (Intel Xeon).", "Our DFT code, r²SCAN single point with independent-particle optics (4 atoms, 196 k-points, 33 bands, k·p interpolation between the k-points): 15 s on 4 vCPUs (Intel Xeon).", "Together these used 1.8 vCPU-hours."]}}